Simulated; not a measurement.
{"material": "amorphous TbYO₃ on GaN", "family": "amorphous insulators on GaN and silicon carbide", "design": {"channel": "GaN", "host": "Tb", "guest": "Y", "share": 0.5, "nitrogen": 0}, "what": "one cell of amorphous TbYO₃", "formula": "Tb19Y19O57", "method": "Quenched from the melt with the learned potential PET-MAD, which also gave the vibrations, and relaxed with its cell in r²SCAN (our DFT code). The gap with vibrations is from one snapshot, so its difference from the gap at rest is noisy. A gap is at Γ. It passes over one filled level for every 20 anions, and up to as many empty ones that are spread over fewer than ten atoms. The optical permittivity is from r²SCAN in VASP.", "check_against_measurements": {"summary": "Barriers for holes were compared with 18 photoemission values from three groups, mostly of simple oxides on GaN. A change of insulator within one group's values was 0.63 eV off, against 1.03 eV for predicting no change, but among the metal oxides alone it was hardly better than predicting no change. Barriers for electrons failed the same check (1.6 eV off, no better than no change), and oxynitrides, the interface's own dipole and the other properties are unchecked.", "properties": {"barrier for holes": {"bar": "missed, with an error in a change of 0.63 eV, where 0.5 was allowed and predicting no change gives 1.03", "least_change_taken_as_resolved": "0.65 eV"}}, "failed": {"barrier for electrons": "an error in a change of 1.63 eV, against a bar of 0.50 and 1.60 for predicting no change"}}, "known_limit": "Against 12 measured cases on GaN and SiC, ten of this method's conduction edges were within about 0.8 eV, as often high as low. MgO's was about 3 eV too low, and that of an oxide of Al and Ti 1.5 eV too high. So a change in the barrier for electrons between insulators was no better than predicting none. Where our DFT code holds a lanthanide's 4f shell in the core, it uses pslibrary's PAW files with an added f projector. That projector was set by agreement with VASP, so a repeat in VASP isn't wholly independent.", "caveats": ["The learned potential treated Tb as Y. DFT has Tb with its 4f shell in the core, so the edges leave out any 4f levels.", "By our own rule, a cell is partly crystallised if its cations' strongest Bragg peak is over half a perfect crystal's. Glassy ones have 0.15 to 0.4 of it, and some lie between.", "The hybrid's gaps of these glasses can miss those of real films by about 2 eV either way. Silica's is 9.9 eV against a measured 8.9 (Afanas'ev and Stesmans, 2000), and MgO's barriers on GaN are 2.3 eV for holes and 0.1 for electrons, against a measured 1.2 and 2.8 (Supardan and colleagues, 2019)."], "quench_ps": 14.1, "partly_crystallised": false, "density_g_cm3": 6.595, "optical_permittivity_zz": 3.923, "gap_ev": {"r2scan": 3.933, "hse06": 4.923, "dielectric_dependent_pbe0": 5.699, "dielectric_dependent_pbe0_with_vibrations": 5.389}, "cations": {"Tb": {"anions_around": 6.316, "median_bond_angstrom": 2.305}, "Y": {"anions_around": 6.105, "median_bond_angstrom": 2.291}}, "largest_force_left_ev_angstrom": 0.03, "structure_from_learned_potential": {"lattice_angstrom": [[11.261, 0.0, 0.0], [0.0, 11.261, 0.0], [0.0, 0.0, 11.261]], "sites_fractional": [["O", 0.4573, 0.8351, 0.3721], ["Tb", 0.6789, 0.1405, 0.2418], ["Y", 0.0736, 0.0583, 0.2417], ["O", 0.2572, 0.2726, 0.8142], ["Y", 0.2435, 0.9739, 0.9875], ["Y", 0.479, 0.9131, 0.1752], ["O", 0.1953, 0.5907, 0.1108], ["O", 0.259, 0.344, 0.0974], ["Tb", 0.5905, 0.0075, 0.4969], ["O", 0.6559, 0.7519, 0.8275], ["Tb", 0.5842, 0.4284, 0.1662], ["Y", 0.0674, 0.546, 0.4618], ["Y", 0.8616, 0.1184, 0.4971], ["O", 0.672, 0.5122, 0.3229], ["O", 0.8523, 0.9147, 0.9694], ["Tb", 0.4502, 0.867, 0.7681], ["O", 0.294, 0.9788, 0.8005], ["Tb", 0.5989, 0.6866, 0.0033], ["Y", 0.1688, 0.2508, 0.4697], ["O", 0.2647, 0.5037, 0.8757], ["O", 0.8858, 0.1096, 0.1706], ["O", 0.0858, 0.3752, 0.6297], ["O", 0.4368, 0.6799, 0.6869], ["O", 0.9758, 0.9618, 0.5163], ["Tb", 0.8163, 0.8861, 0.1898], ["O", 0.3386, 0.3191, 0.5719], ["Y", 0.3007, 0.6621, 0.9703], ["Y", 0.2564, 0.4505, 0.6917], ["Tb", 0.3638, 0.199, 0.1928], ["O", 0.9227, 0.4718, 0.347], ["O", 0.2168, 0.8553, 0.5243], ["Y", 0.7816, 0.4322, 0.4735], ["O", 0.5109, 0.2726, 0.0706], ["Tb", 0.9212, 0.0992, 0.9722], ["Tb", 0.0974, 0.9353, 0.6572], ["O", 0.9988, 0.0495, 0.7964], ["Tb", 0.9107, 0.3008, 0.2489], ["O", 0.4327, 0.8068, 0.9759], ["O", 0.9325, 0.7204, 0.1095], ["Tb", 0.5754, 0.119, 0.958], ["O", 0.745, 0.9991, 0.3622], ["O", 0.4263, 0.979, 0.589], ["O", 0.8048, 0.7367, 0.338], ["O", 0.5003, 0.2543, 0.8184], ["Y", 0.6712, 0.2828, 0.7167], ["Y", 0.3266, 0.6985, 0.5089], ["O", 0.619, 0.4469, 0.5885], ["O", 0.6219, 0.7679, 0.1755], ["O", 0.9242, 0.8102, 0.7234], ["O", 0.0065, 0.1903, 0.3804], ["O", 0.1719, 0.4116, 0.3692], ["Y", 0.1031, 0.4397, 0.9997], ["O", 0.7409, 0.4585, 0.7988], ["Y", 0.0852, 0.2148, 0.7568], ["Tb", 0.386, 0.3596, 0.9452], ["O", 0.1841, 0.1155, 0.6124], ["O", 0.8899, 0.5755, 0.5712], ["O", 0.7508, 0.9864, 0.6062], ["O", 0.1051, 0.0909, 0.0508], ["O", 0.1921, 0.599, 0.5998], ["O", 0.9803, 0.3136, 0.8899], ["O", 0.7644, 0.2584, 0.3805], ["O", 0.4599, 0.5427, 0.0412], ["Tb", 0.2922, 0.5007, 0.259], ["Y", 0.6012, 0.6945, 0.365], ["O", 0.6461, 0.006, 0.1077], ["Tb", 0.9275, 0.4674, 0.7268], ["Tb", 0.3175, 0.9697, 0.4154], ["Tb", 0.8055, 0.3836, 0.9739], ["O", 0.1846, 0.6562, 0.3498], ["Tb", 0.8405, 0.585, 0.2087], ["O", 0.9975, 0.8928, 0.26], ["O", 0.7374, 0.3081, 0.1441], ["O", 0.7149, 0.5413, 0.0606], ["Y", 0.1214, 0.7622, 0.1963], ["O", 0.4405, 0.3537, 0.2857], ["O", 0.5605, 0.1944, 0.5674], ["Y", 0.7639, 0.9183, 0.7886], ["O", 0.2409, 0.1318, 0.3335], ["O", 0.7511, 0.1981, 0.8957], ["O", 0.4323, 0.5671, 0.4044], ["Y", 0.3795, 0.1498, 0.6916], ["O", 0.9988, 0.5637, 0.8773], ["O", 0.4941, 0.0756, 0.3101], ["Tb", 0.8489, 0.812, 0.5198], ["O", 0.947, 0.4318, 0.1086], ["O", 0.4028, 0.0594, 0.0557], ["Tb", 0.6248, 0.6202, 0.6847], ["O", 0.8441, 0.291, 0.6185], ["O", 0.5804, 0.9996, 0.8056], ["Y", 0.4907, 0.3663, 0.4697], ["O", 0.2582, 0.9098, 0.2024], ["O", 0.152, 0.7976, 0.9755], ["Y", 0.9719, 0.7516, 0.9185], ["O", 0.6601, 0.749, 0.5467]]}, "structure_after_r2scan": {"lattice_angstrom": [[11.431, -0.106, -0.324], [-0.106, 11.009, -0.001], [-0.324, -0.001, 11.256]], "sites_fractional": [["O", 0.4614, 0.837, 0.3795], ["Tb", 0.6555, 0.1387, 0.2558], ["Y", 0.08, 0.0573, 0.2494], ["O", 0.2899, 0.1973, 0.8485], ["Y", 0.2224, 0.0001, 0.9531], ["Y", 0.4608, 0.9052, 0.1675], ["O", 0.1927, 0.6055, 0.0967], ["O", 0.258, 0.3514, 0.0927], ["Tb", 0.5923, 0.9872, 0.5067], ["O", 0.6131, 0.7539, 0.838], ["Tb", 0.5839, 0.4146, 0.1722], ["Y", 0.0801, 0.5492, 0.4466], ["Y", 0.8662, 0.116, 0.505], ["O", 0.6753, 0.5112, 0.325], ["O", 0.8473, 0.934, 0.94], ["Tb", 0.4394, 0.8385, 0.7713], ["O", 0.2496, 0.8585, 0.7957], ["Tb", 0.565, 0.6715, 0.0119], ["Y", 0.1753, 0.2634, 0.4751], ["O", 0.259, 0.4907, 0.8631], ["O", 0.8997, 0.0971, 0.1623], ["O", 0.1092, 0.3873, 0.6279], ["O", 0.4347, 0.6507, 0.6724], ["O", 0.9571, 0.9468, 0.5666], ["Tb", 0.8153, 0.8937, 0.2025], ["O", 0.3488, 0.3339, 0.5867], ["Y", 0.2338, 0.6901, 0.9255], ["Y", 0.2922, 0.4974, 0.6781], ["Tb", 0.3451, 0.1895, 0.1795], ["O", 0.9263, 0.4706, 0.3409], ["O", 0.2086, 0.8681, 0.4881], ["Y", 0.7933, 0.4317, 0.4729], ["O", 0.5, 0.2571, 0.0763], ["Tb", 0.9391, 0.108, 0.9645], ["Tb", 0.1351, 0.9368, 0.6455], ["O", 0.0648, 0.0514, 0.8205], ["Tb", 0.9062, 0.2897, 0.2456], ["O", 0.4041, 0.7825, 0.9801], ["O", 0.9025, 0.7321, 0.1059], ["Tb", 0.584, 0.1238, 0.9657], ["O", 0.7411, 0.0005, 0.3768], ["O", 0.4238, 0.9632, 0.6007], ["O", 0.7983, 0.7364, 0.342], ["O", 0.5247, 0.2776, 0.8175], ["Y", 0.69, 0.2626, 0.7027], ["Y", 0.331, 0.7141, 0.4856], ["O", 0.6384, 0.4518, 0.5827], ["O", 0.6007, 0.7575, 0.1808], ["O", 0.8312, 0.7558, 0.7399], ["O", 0.0099, 0.1835, 0.3898], ["O", 0.1834, 0.4155, 0.3605], ["Y", 0.1038, 0.444, 0.0074], ["O", 0.7725, 0.4729, 0.7926], ["Y", 0.1233, 0.2271, 0.7621], ["Tb", 0.3879, 0.3577, 0.9434], ["O", 0.209, 0.1189, 0.6152], ["O", 0.9102, 0.5838, 0.5606], ["O", 0.7344, 0.0528, 0.6378], ["O", 0.1227, 0.1128, 0.0695], ["O", 0.1922, 0.6279, 0.5893], ["O", 0.9963, 0.3213, 0.8764], ["O", 0.7713, 0.2561, 0.3788], ["O", 0.4539, 0.5183, 0.0652], ["Tb", 0.3035, 0.5041, 0.241], ["Y", 0.5999, 0.6944, 0.3672], ["O", 0.6421, 0.0008, 0.1176], ["Tb", 0.9556, 0.4767, 0.727], ["Tb", 0.3282, 0.9891, 0.4099], ["Tb", 0.7994, 0.3826, 0.9675], ["O", 0.1988, 0.6562, 0.337], ["Tb", 0.8295, 0.5851, 0.2079], ["O", 0.9995, 0.8872, 0.2742], ["O", 0.7318, 0.2883, 0.1343], ["O", 0.7032, 0.531, 0.0557], ["Y", 0.1261, 0.7735, 0.1937], ["O", 0.4422, 0.3426, 0.2877], ["O", 0.5493, 0.1932, 0.559], ["Y", 0.7289, 0.9212, 0.7864], ["O", 0.2421, 0.1495, 0.3385], ["O", 0.7609, 0.1921, 0.8881], ["O", 0.4364, 0.571, 0.3983], ["Y", 0.4098, 0.1554, 0.6906], ["O", 0.0387, 0.5941, 0.8739], ["O", 0.4836, 0.0689, 0.304], ["Tb", 0.8558, 0.7814, 0.5321], ["O", 0.9414, 0.4288, 0.1012], ["O", 0.3944, 0.0447, 0.0426], ["Tb", 0.6614, 0.6244, 0.699], ["O", 0.859, 0.2978, 0.6157], ["O", 0.5477, 0.0067, 0.8098], ["Y", 0.4903, 0.378, 0.4726], ["O", 0.2583, 0.9227, 0.2204], ["O", 0.1158, 0.8287, 0.9956], ["Y", 0.9418, 0.7596, 0.9236], ["O", 0.6608, 0.7782, 0.5531]]}, "run_times": ["r²SCAN and HSE06 on the channel's crystal in our DFT code (4 atoms): 11 s on 16 vCPUs (Intel Xeon).", "melt, quench and vibrations of the glass with PET-MAD, 6 runs (95 atoms): 1,433 to 2,100 s each on 4 vCPUs (AMD EPYC).", "r²SCAN relaxation of the glass in our DFT code, 6 runs (95 atoms): 122 to 414 s each on 16 vCPUs (AMD EPYC, Intel Xeon).", "levels of the glass in our DFT code, once with HSE06 and twice with dielectric-dependent PBE0, 6 runs (95 atoms): 198 to 350 s each on 16 vCPUs (AMD EPYC, Intel Xeon).", "melt and quench of the insulator on the channel with PET-MAD, 10 runs (277 atoms): 621 to 1,674 s each on 16 vCPUs (AMD EPYC, Intel Xeon).", "r²SCAN relaxation of the stack in our DFT code, 10 runs (367 atoms): 305 to 1,172 s each on 16 vCPUs (AMD EPYC, Intel Xeon)."]}